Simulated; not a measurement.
{"formula": "ZnMoF6", "space_group": "C2/m", "property": "refractive index and optical absorption", "method": {"name": "r²SCAN+U by independent particles, moved to HSE06's gap, without excitons, local fields, phonons or spin–orbit coupling", "program": "dft", "known_error": "We have no test on magnets, and in our tests on 54 other crystals with direct gaps over 1.2 eV, it missed the refractive index measured below the gap by 3% on average."}, "notes": ["Those differ slightly, which adds to the error of any difference between the runs, and can by itself fail a check.", "In a magnet one shift for all transitions is crude, and those within an ion's own shell, which colour many such crystals, are missing.", "The onsets share the error of HSE06's gap. In our one test on a magnet of a 4d or 5d metal HSE06's gap was about 2 eV wider than the measured one, and in 44 magnetic insulators of 3d metals it missed by 0.7 eV on average.", "Coordinates of k are in the reciprocal axes of the conventional cell.", "The remaining notes are on the crystal's structure and ground state.", "The gap in r²SCAN+U may be too narrow, but a U on Mo or W can also open a gap in a crystal that is really a metal.", "r²SCAN+U can choose the wrong magnetic order, or give one to a crystal that really has none.", "With a U, an order of the d orbitals can distort a crystal far more than it really does."], "caution": "The crystal's structure or ground state is in some doubt; see the notes after the results.", "structure": {"cell": {"a": 9.192, "b": 5.623, "c": 5.355, "beta": 124.73}, "sites": [["Zn", "2a", 0, 0, 0], ["Mo", "2d", 0, 0.5, 0.5], ["F", "4i", 0.248, 0, 0.1296], ["F", "8j", 0.0586, 0.2558, 0.3147]], "relaxed_in": "r²SCAN+U (U = 2.7 eV on Mo)", "starting_structure": "a calculated one from the Open Quantum Materials Database"}, "values": {"refractive_index_at_long_wavelengths": 1.57, "electronic_permittivity": 2.48, "refractive_index_at_589_nm": 1.59, "refractive_index_at_589_nm_by_polarisation": {"at 53° from a": 1.56, "along b": 1.61, "at 19° from c": 1.61}, "birefringence_at_long_wavelengths": 0.048, "birefringence_at_589_nm": 0.055, "abbe_number": null, "onset_of_direct_absorption_at_1_per_μm_eV": 4.96, "onset_above_band_gap_eV": 2.74, "onset_of_direct_absorption_at_10_per_μm_eV": 5.87, "direct_absorption_at_589_nm_per_μm": 0, "efficiency_of_an_ideal_solar_cell_0.5_μm_thick_by_direct_absorption_percent": 1.1}, "ground_state": {"method": "r²SCAN+U", "program": "dft", "energy_above_hull_meV_per_atom": 0, "magnetic_order": "ferromagnetic", "kind_of_order_is_decided_in_this_method": false}, "notes_on_the_results": {"notes": ["Every transition is moved up by 0.37 eV, which makes the least direct gap 2.25 eV, as in HSE06. The band gap in HSE06 is 2.22 eV, and without phonons nothing is absorbed between the two.", "The transition across r²SCAN+U's least direct gap, at the zone-boundary point k = (1, 0, 0), is forbidden or nearly so: its Kane energy 2|p|²/m is under 0.01 eV. No transition at that point up to 3.0 eV higher has a mean Kane energy of 1 eV.", "Direct absorption that is under 1 per μm, but can still matter in a thick piece, begins at the least direct gap of 2.25 eV.", "Some polarisation reaches 1 per μm at 4.77 eV, and at 5.34 eV all of them do, a spread of 0.57 eV. The first polarisation lies along b and the last at 58° from a, 90° apart. In between, the strongest absorption falls back to 0.97 per μm, at 5.22 eV.", "Up to 9 eV, the mean ε₂, smoothed by 0.1 eV, has peaks of 1.6 at 6.1 eV, 1.8 at 7.3 eV and 2.4 at 8.0 eV.", "The mean index rises by 0.0183 from 656 to 486 nm, for an Abbe number of 32.5, which doesn't count, since the crystal absorbs at or near those wavelengths.", "Sunlight (AM1.5G) offers 10.2 mA/cm² above the band gap of 2.22 eV, of which a film 500 nm thick on a mirror, with no reflection at its front, absorbs 0.6. With only the radiative loss of a perfect absorber with that gap, a film's efficiency would be 1.1%.", "The remaining notes are on the crystal's structure and ground state.", "The crystal's relaxation moved far from the starting structure.", "The crystal's relaxation began in space group Fm-3m with 8 atoms in the primitive cell, and didn't keep that symmetry.", "The magnetic order is undecided, since the lowest states are too close to rank with confidence.", "The gap depends on the order: in r²SCAN+U and on the same k-points, another state, with opposed spins and no net moment, has a gap that is 0.15 eV wider."]}, "run_times": {"this_property": ["HSE06 single point (8 atoms, 4×4×4 k-mesh, spin-polarised): 26 s on 16 vCPUs (AMD EPYC).", "PBEsol+U single point, 2 runs (8 atoms, 3×3×3 k-mesh, spin-polarised): 4 to 5 s each on 4 vCPUs (AMD EPYC).", "PBEsol+U search for the lowest filling of the orbitals (8 atoms, 3×3×3 k-mesh, spin-polarised, light settings): 15 s on 4 vCPUs (AMD EPYC).", "HSE06 single point (8 atoms, 4×4×4 k-mesh, spin-polarised): 49 s on 16 vCPUs (AMD EPYC).", "r²SCAN+U single point with independent-particle optics, 2 runs (8 atoms, 384 k-points, spin-polarised): 23 s (1 k-point for the optics, 18 empty bands) and 2.2 min (30 empty bands, k·p interpolation between the k-points) on 16 vCPUs.", "Together these used 63 vCPU-minutes."]}}